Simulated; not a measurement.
{"formula": "Y2MnAl3", "space_group": "P6_3/mmc", "property": "magnetic ground state among collinear orders", "method": {"name": "r²SCAN", "program": "dft", "known_error": "On metals of V to Ni other than oxides and halides in our tests, it told rightly whether a magnet has a net moment or is an antiferromagnet in 82 of 96, made strong magnets' net moments 14% too large on average, and gave moments to 13 of 22 that have no magnetic order. Its competing phases and elements may have used any of our builds. Put on one zero, their energies agreed within 0.13 meV per atom in nine of ten, but about one magnetic run in fifty ended in another state."}, "notes": ["The moments are spins alone, and a site's is that within a sphere whose radius is about 0.4 of its atom's shortest bond.", "The polarisation is averaged over about 0.1 eV.", "Moments that are too large can reverse the polarisation's sign, as they do in iron.", "In our tests r²SCAN made most magnetic metals' net moments too large, a few by over half. A weak moment can be several times too large, and even a large one may not be real."], "caution": "Some of these results are doubtful; see the notes after them.", "structure": {"cell": {"a": 5.611, "c": 8.861}, "sites": [["Y", "4f", "1/3", "2/3", 0.061], ["Mn", "2a", 0, 0, 0], ["Al", "6h", 0.8323, 0.6646, 0.25]], "relaxed_in": "r²SCAN", "starting_structure": "a calculated one from the Alexandria database"}, "values": {"magnetic_order": "ferromagnetic", "kind_of_order_is_decided_in_this_method": true, "net_moment_μB_per_formula_unit": 3.6, "magnetisation_T": 0.35, "site_moments_μB": {"Y": -0.04, "Mn": 3.79, "Al": -0.05}, "spin_polarisation_at_fermi_level_percent": 16, "list_of_orders": [{"order": "parallel spins", "energy_meV_per_magnetic_atom": 0}, {"order": "spins opposed in none of the Mn–Mn pairs at 4.43 Å and 2/3 at 5.61 Å", "energy_meV_per_magnetic_atom": 6.7}, {"order": "spins opposed in half of the Mn–Mn pairs at 4.43 Å and 2/3 at 5.61 Å", "energy_meV_per_magnetic_atom": 41}, {"order": "spins opposed in half of the Mn–Mn pairs at 4.43 Å and none at 5.61 Å", "energy_meV_per_magnetic_atom": 53}, {"order": "spins opposed in all of the Mn–Mn pairs at 4.43 Å and 2/3 at 5.61 Å", "energy_meV_per_magnetic_atom": 59}]}, "ground_state": {"method": "r²SCAN", "program": "dft", "energy_above_hull_meV_per_atom": 0}, "notes_on_the_results": {"notes": ["By their coarse meshes of k-points, the list's energies can be several meV off.", "This is the lowest state found from six collinear starts. The list's distances and energies, per Mn, are from rougher runs with fewer k-points, on the structure relaxed from parallel spins. With the two compared states relaxed and with the full k-points, the best other state lies 5.2 meV per Mn higher. The list leaves out further states, from +117 up."]}}